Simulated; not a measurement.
{"formula": "Ca2Rh3As2", "space_group": "C2/m", "property": "plasma frequency and Fermi velocity", "method": {"name": "r²SCAN", "program": "The DFT code and BoltzTraP2 26.3.1", "known_error": "In our tests on 28 metals, its plasma frequencies missed the measured ones by 13% in the median and were mostly too high, most of all in the magnets Fe and FeSn, at 1.7 and 2.6 times the measured."}, "notes": ["BoltzTraP2 interpolated the bands from 1224 irreducible k-points. The sums over the Fermi surface are at 300 K, without spin–orbit coupling. The plasma frequency is Drude's, unscreened. All electrons are taken to have one mean free path λ, which isn't calculated. Correlations that make electrons heavier are left out."], "values": {"plasma_frequency_eV": 3.23, "rms_fermi_velocity_1e5_m_per_s": 3.48, "resistivity_times_mean_free_path_1e-16_ohm_m2": 18.9, "lowest_plasma_frequency_eV": 1.98, "highest_plasma_frequency_eV": 4.04, "resistivity_times_mean_free_path_along_best_axis_1e-16_ohm_m2": 12.6, "resistivity_times_mean_free_path_along_worst_axis_1e-16_ohm_m2": 36.9}, "structure": {"cell": {"a": 10.588, "b": 3.8, "c": 7.084, "beta": 114.13}, "sites": [["Ca", "4i", 0.3751, 0, 0.2345], ["Rh", "2a", 0, 0, 0], ["Rh", "4i", 0.1396, 0, 0.4324], ["As", "4i", 0.3492, 0, 0.7742]], "relaxed_in": "r²SCAN", "starting_structure": "a calculated one from the Alexandria database"}, "ground_state": {"method": "r²SCAN", "program": "dft", "energy_above_hull_meV_per_atom": 102, "magnetic_order": "none"}, "notes_on_the_results": {"notes": ["The plasma frequency is 4.04 eV along b, 3.31 at 24° from [101] and 1.98 along [10−1], with a root mean square of 3.23. On their own k-mesh, these sums have 0.61 states per eV and atom at the Fermi level.", "The resistivity times λ is 12.6 × 10⁻¹⁶ Ω m² along b, 19.1 at 19° from [101] and 36.9 at 6° from [10−1], with a harmonic mean of 18.9."]}, "run_times": {"this_property": ["r²SCAN single point with band energies, 5 runs (7 atoms, 392 k-points): from 6 s (bands at 164 k-points) to 22 s (bands at 320 k-points) on 16 vCPUs, summing to 72 s.", "BoltzTraP2, band interpolation and Boltzmann transport, 3 runs (7 atoms, 5 bands): from 3 s (164 irreducible k-points) to 7 s (1,224 irreducible k-points) on 4 vCPUs (AMD EPYC), summing to 14 s.", "Together these used 20 vCPU-minutes."]}}